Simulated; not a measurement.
{"formula": "BaMnSe3", "space_group": "C2/c", "property": "Bader charges", "method": {"name": "r²SCAN+rVV10, with Bader's analysis of the density", "program": "our DFT code", "known_error": "In our tests on over 100 crystals, our DFT code's and VASP's mean charges of an element differed by 0.01 e in the median, and by about 0.3 e at most, in perchlorates, where our DFT code's match a calculation with all the electrons."}, "notes": ["A Bader charge is not an oxidation state: in a salt it's usually smaller, and in an alloy it also counts how the atoms share the space.", "Our own script averages the atoms' charges, and gives any maximum of the density on a bond between two like atoms of a non-metal or metalloid to those atoms.", "The remaining notes are on the crystal's structure and ground state.", "r²SCAN+rVV10 can choose the wrong magnetic order, or give one to a crystal that really has none."], "caution": "The crystal's structure or ground state is in some doubt; see the notes after the results.", "structure": {"cell": {"a": 6.941, "b": 11.936, "c": 6.115, "beta": 97.02}, "sites": [["Ba", "4e", 0, 0.3297, 0.25], ["Mn", "4a", 0, 0, 0], ["Se", "4e", 0, 0.8345, 0.25], ["Se", "8f", 0.2476, 0.0797, 0.2839]], "relaxed_in": "r²SCAN+rVV10", "starting_structure": "a calculated one from the Alexandria database"}, "values": {"mean_charges_e": {"Ba": 1.5, "Mn": 1.16, "Se": -0.89}, "mean_basin_volumes_Å3": {"Ba": 27.0, "Mn": 10.1, "Se": 29.6}}, "ground_state": {"method": "r²SCAN+rVV10", "program": "our DFT code", "energy_above_hull_meV_per_atom": 26, "magnetic_order": "antiferromagnetic"}, "notes_on_the_results": {"notes": ["The remaining notes are on the crystal's structure and ground state.", "The crystal's relaxation began in space group C2/m with 10 atoms in the primitive cell, and didn't keep that symmetry.", "Calculated moments can open a gap as narrow as this crystal's in one that is really a metal, as r²SCAN's do in TaSe₂, though a real gap may also be wider."]}, "run_times": {"this_property": ["Our DFT code, r²SCAN+rVV10 single point with Bader charges (20 atoms, 80 k-points, spin-polarised): 72 s on 16 vCPUs (AMD EPYC)."]}}